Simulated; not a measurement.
{"formula": "Y3CuSnS7", "space_group": "P6_3", "property": "surface energy and band edges", "of": {"face": "(2 0 -2 1)", "terminations": ["YS (out of Y2S), with SnS (out of YCuSnS) at 0.34 Å, S (out of 3 S) at 1.20 Å, S (out of 3 S) at 1.40 Å and S at 1.98 Å beneath it as cut", "2 S (out of 3 S), with 2 S (out of 3 S) at 0.24 Å, S at 0.93 Å, YCu (out of YCuSnS) at 1.06 Å, Y (out of Y2S) at 1.39 Å and YSn at 1.67 Å beneath it as cut"]}, "method": {"name": "r²SCAN on a slab", "program": "dft"}, "notes": ["The cut isn't flat, but goes round some atoms.", "The cut breaks 12.2 Y–S (2.72 to 3.16 Å) and 0.7 Sn–S (2.38 Å) bonds per nm², besides 0.7 Y–Cu (3.13 Å) contacts, for the two new faces together.", "The slab's two sides differ, so its energy and stress are their means, and any pair of numbers is in the order of the terminations.", "The slab is bare and stoichiometric. A learned potential (PET-OMat) chose its cut.", "The values leave out spin–orbit coupling.", "The remaining notes are on the crystal's structure and ground state.", "r²SCAN puts Cu's and Ag's filled d levels too high, so such a compound's gap is typically 0.6 to 1.1 eV too narrow, and can close."], "caution": "Some of these results are doubtful; see the notes after them.", "values": {"mean_surface_energy_J_per_m2": null, "ionisation_energy_eV": null, "electron_affinity_eV": null}, "structure": {"cell": {"a": 9.736, "c": 6.259}, "sites": [["Y", "6c", 0.1526, 0.3602, 0], ["Cu", "2a", 0, 0, 0.3847], ["Sn", "2b", "1/3", "2/3", 0.5648], ["S", "2b", "1/3", "2/3", 0.184], ["S", "6c", 0.0831, 0.5612, 0.7449], ["S", "6c", 0.1161, 0.2607, 0.4173]], "relaxed_in": "r²SCAN", "starting_structure": "a calculated one from the Materials Project", "slab": {"atoms": 120, "thickness_A": 17.5, "surface_cell": {"a": 9.74, "b": 15.86, "gamma": 72.1}}}, "ground_state": {"method": "r²SCAN", "program": "dft", "energy_above_hull_meV_per_atom": 15, "magnetic_order": "none"}, "notes_on_the_results": {"notes": ["As cut, the slab has an electric field inside, from a polar cut or from charge that passes between its sides, and it wasn't relaxed. Another termination of this face needn't have one. Such a field tilts a slab's levels, and makes its energy depend on its thickness. So its figures are unreliable, and none is given as a value."], "on_the_method": {"known_error": "None applies, since it gives no value."}}, "run_times": {"this_property": ["The learned potential PET-OMat, first guess at the structure, which DFT may not use (24 atoms): 10 s on 4 vCPUs (AMD EPYC).", "The learned potential PET-OMat, screening and relaxations of candidate slabs, 5 runs (at most 128 atoms): from 74 s (1 face) to 7.8 min (13 faces) on 16 vCPUs, summing to 14 min.", "r²SCAN relaxation in a fixed cell, 8 runs (cell with vacuum): from 17 s (48 atoms, 6 k-points, 6 steps) to 2.3 min (120 atoms, 3 k-points, 8 steps) on 16 vCPUs, summing to 9.3 min.", "r²SCAN single point, 25 runs: from 15 s (72 atoms, 2 k-points, cell with vacuum) to 20 min (144 atoms, 24 k-points, cell with vacuum) on 16 vCPUs, summing to 88 min.", "r²SCAN single point, 7 runs: from 29 s (24 atoms, 36 k-points) to 67 s (24 atoms, 42 k-points) on 4 vCPUs (Intel Xeon), summing to 5.9 min.", "r²SCAN single point with band energies, 4 runs (bands at 14 k-points, cell with vacuum): from 2.5 min (72 atoms, 12 k-points) to 7.9 min (120 atoms, 8 k-points) on 16 vCPUs (Intel Xeon), summing to 20 min.", "r²SCAN single point with band energies (24 atoms, 36 k-points, bands at 1 k-point): 27 s on 4 vCPUs (Intel Xeon).", "HSE06 single point with band energies (24 atoms, 36 k-points, bands at 2 k-points): 65 s on 16 vCPUs (AMD EPYC).", "HSE06 single point, 4 runs (cell with vacuum): from 79 s (48 atoms, 4 k-points) to 2.3 min (72 atoms, 2 k-points) on 16 vCPUs (Intel Xeon), summing to 7.2 min.", "Together these used 38 vCPU-hours.", "These runs were for 9 cuts of its faces together."]}}